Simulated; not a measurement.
{"formula": "Cs2Zr7CI18", "space_group": "R-3", "property": "refractive index and optical absorption", "method": {"name": "r²SCAN with spin–orbit coupling, by independent particles, with the shift that would give HSE06's gap without the coupling, and without excitons, local fields or phonons", "program": "dft", "known_error": "In our tests it missed 15 measured gaps of compounds of Tl, Pb or Bi by 0.4 eV on average, mostly too low, and eight refractive indices were 4% too high."}, "notes": ["Each transition is smeared by 0.1 eV, which limits how well an onset is placed."], "caution": "Some of these results are doubtful; see the notes after them.", "values": {"refractive_index_at_long_wavelengths": 3.08, "electronic_permittivity": 9.5, "refractive_index_at_589_nm": 2.83, "refractive_index_at_589_nm_by_polarisation": {"across c": 2.84, "along c": 2.79}, "birefringence_at_long_wavelengths": 0.011, "birefringence_at_589_nm": 0.048, "abbe_number": null, "onset_of_direct_absorption_at_1_per_μm_eV": 0.41, "onset_above_band_gap_eV": 0.08, "onset_of_direct_absorption_at_10_per_μm_eV": 1.47, "direct_absorption_at_589_nm_per_μm": 0.61, "efficiency_of_an_ideal_solar_cell_0.5_μm_thick_by_direct_absorption_percent": 4.3}, "structure": {"cell": {"a": 10.76, "c": 29.416}, "sites": [["Cs", "6c", 0, 0, 0.2766], ["Zr", "3a", 0, 0, 0], ["Zr", "18f", 0.0423, 0.1908, 0.5444], ["C", "3b", 0, 0, 0.5], ["I", "18f", 0.0373, 0.235, 0.9438], ["I", "18f", 0.045, 0.2431, 0.1671], ["I", "18f", 0.0522, 0.2374, 0.3882]], "relaxed_in": "r²SCAN+rVV10", "starting_structure": "a calculated one from the Materials Project"}, "ground_state": {"method": "r²SCAN+rVV10", "program": "dft", "energy_above_hull_meV_per_atom": 0, "magnetic_order": "none"}, "notes_on_the_results": {"notes": ["Every transition is moved up by 0.23 eV, which without the coupling would make the least direct gap 0.42 eV, as in HSE06. The coupling narrows r²SCAN's least direct gap by 0.02 eV, to 0.17 eV, which the shift makes 0.41 eV. It leaves r²SCAN's band gap as it is, so the band gap is taken as the 0.32 eV in HSE06.", "The absorption at 589 nm is rough: near that height above the edge, a sum on this k-mesh without the coupling can give over three times the converged absorption. The absorption that is given below without the coupling is the converged one.", "Up to 7 eV, the mean ε₂, smoothed by 0.1 eV, has peaks of 4.0 at 0.5 eV, 7.1 at 1.6 eV, 7.4 at 2.7 eV and 5.3 at 4.8 eV.", "Light of 589 nm lies above the direct gap, so the index there is the real part of a complex one, which we haven't tested and which can change fast with the wavelength. The mean index rises by 0.6127 from 656 to 486 nm, for an Abbe number of 3.0, which doesn't count, since the crystal absorbs at or near those wavelengths.", "Sunlight (AM1.5G) offers 68.6 mA/cm² above the band gap of 0.32 eV, of which a film 500 nm thick on a mirror, with no reflection at its front, absorbs 51.9 by direct transitions. With only the radiative loss of a perfect absorber with that gap, a film's efficiency would be 4.3%. That is as uncertain as the absorption near the edge.", "Without the coupling, by the same functional and shift, absorption would reach 1 per μm at 0.42 eV, which is 0.10 eV above its band gap of 0.32 eV; at 589 nm the absorption would be 0.07 per μm and the index 2.75; a film's efficiency would be 3.8%.", "The shift exceeds the unshifted direct gap with the coupling, so the strength of the absorption near the edge is uncertain.", "The onsets share the error of HSE06's gap. In our tests on 27 semiconductors to which it gave under 1 eV, HSE06 missed the measured gap by 0.2 eV on average.", "The remaining notes are on the crystal's structure and ground state.", "The ground state's band edges weren't searched for again with spin–orbit coupling, so its gap with that may be too wide.", "In r²SCAN+rVV10, a gap as narrow as this crystal's is often half the real one, or less."]}, "run_times": {"this_property": ["r²SCAN single point (28 atoms, 16 k-points): 23 s on 4 vCPUs (AMD EPYC).", "r²SCAN single point (28 atoms, 50 k-points): 13 s on 16 vCPUs (AMD EPYC).", "r²SCAN single point with band energies, 3 runs (28 atoms, 3×3×3 k-mesh): from 17 s (bands at 7 k-points) to 37 s (bands at 47 k-points) on 16 vCPUs (AMD EPYC), summing to 86 s.", "HSE06 single point with band energies, 2 runs (28 atoms, 16 k-points): 77 s (bands at 2 k-points) and 84 s (bands at 3 k-points) on 32 vCPUs (AMD EPYC).", "r²SCAN+SOC single point with band energies (28 atoms, 16 k-points, with a search for the band edges over many further k-points): 38 s on 16 vCPUs (AMD EPYC).", "r²SCAN+SOC ground state and band symmetries (28 atoms, 4×4×4 k-mesh): 16 min on 16 vCPUs (AMD EPYC).", "r²SCAN+SOC single point with independent-particle optics (28 atoms, 25 k-points, 200-point k-mesh for the optics, 816 bands): 11 min on 16 vCPUs (AMD EPYC).", "r²SCAN single point with independent-particle optics, 2 runs (28 atoms, 408 bands): 70 s (50 k-points, k·p interpolation between the k-points) and 1.7 min (25 k-points, 200-point k-mesh for the optics) on 16 vCPUs (AMD EPYC).", "Together these used 10 vCPU-hours."]}}